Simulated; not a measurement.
{"material": "Fd-3m ScNi₂(100) on Fm-3m HoS(100)", "family": "joints between two conductors", "design": {"substrate": "HoS", "film": "ScNi2", "fit": 1}, "method": "One abrupt interface between two stoichiometric slabs in vacuum, at 0 K, with the film strained to the substrate. Indices are on the axes of each space group's standard setting. Each crystal was relaxed beforehand in r²SCAN+rVV10 in VASP. The learned potential PET-MAD ranked its faces and endings, and with D3 chose the arrangement, and but for magnetic metals and some other magnets set the film's thinning and inner displacements and each slab's far face, which DFT holds as they are. r²SCAN+rVV10 in our DFT code (PAW, 480 eV, dipole correction) relaxed up to 6 Å on each side of the interface, and the same atoms of each slab alone, for up to three pairs of endings. The values are those of the pair with the highest work of separation less the cost of its two cuts, which is the potential's less what the bare slabs gain in DFT.", "check_against_measurements": {"summary": "The works were compared with published values for 30 pairs. The 6 pairs of solid elements, whose values rest on estimated surface energies, were 0.27 J/m² off (root mean square), but the 24 of a metal on a carbide, nitride or boride, mostly measured as liquid drops and then raised by 28% (the median by which the solid metals' calculated surface energies exceed their liquids' measured surface tensions), were 1.3 J/m² too high on average, and their differences hardly beat predicting none (1.15 against 1.26 J/m²). The work functions of 41 faces, nearly all of elements, were 0.31 eV off, and 0.11 eV too low on average. Works between other compounds, and the distance, are unchecked. About a fifth of the library was added after this comparison: most of its magnets, ordered alloys and semimetals, every crystal of over 24 atoms, and those with Pr, Nd or a noble gas.", "properties": {"work of separation": {"bar": "missed, with an error in a change of 1.18 J/m², against a bar of 0.45 and 1.44 for predicting no change", "least_change_taken_as_resolved": "1.45 J/m²"}, "contact potential": {"bar": "missed, with an error in a change of 0.41 eV, against a bar of 0.30 and 0.82 for predicting no change", "least_change_taken_as_resolved": "0.45 eV"}}}, "warnings": ["The 4f electrons of Ho are held in the core, as for a trivalent atom, by pslibrary's PAW files with an added f projector that was set by agreement with VASP.", "Nothing tests how far the two crystals would react in time, or whether this interface could be grown. Other faces, endings or oxygen contents can give very different values."], "caution": "Some of these results are doubtful; see the notes after them.", "substrate": {"formula": "HoS", "space_group": "Fm-3m", "lattice_lengths_A": [5.457, 5.457, 5.457], "face": "(100)", "cells_in_the_ending": 1, "outer_planes_before_relaxing": "HoS, HoS at 2.7 Å", "on_the_relaxed_bare_face": "each element's outermost atom lies at a depth of 0.0 Å for S and 0.4 Å for Ho", "bare_work_function_eV": 2.41}, "film": {"formula": "ScNi2", "space_group": "Fd-3m", "lattice_lengths_A": [6.838, 6.838, 6.838], "face": "(100)", "cells_in_the_ending": 1, "outer_planes_before_relaxing": "Ni₂, Sc at 0.9 Å, Ni₂ at 1.7 Å, Sc at 2.6 Å", "on_the_relaxed_bare_face": "each element's outermost atom lies at a depth of 0.0 Å for Ni and 0.5 Å for Sc", "note": "The lattice lengths are the unstrained crystal's, and the bare levels the strained film's.", "bare_work_function_eV": 4.31}, "fit": "5 cells of ScNi₂(100) on 8 of HoS(100), with [031] along [001], in 119.1 Å² and 185 atoms; the film is strained by +0.9% and +0.9% in the plane and −0.9% along its normal", "values": {"work_of_separation_J_per_m2": 2.03, "shortest_distance_across_A": 2.27, "contact_potential_eV": 1.9}, "standard_errors": {}, "definitions": {"work_of_separation_J_per_m2": "The energy to part the interface into two relaxed slabs, with the film still strained.", "shortest_distance_across_A": "The shortest distance between an atom of the substrate and one of the film.", "contact_potential_eV": "The film's work function less the substrate's, on the bare faces that join."}, "search": ["the learned potential PET-MAD, with D3's dispersion, relaxed 30 placings of 3 pairs of endings, and has a work of separation of 1.98 J/m² for this one", "HoS ends, before relaxing and in one cell of its face, in HoS, HoS at 2.7 Å", "ScNi₂ ends, before relaxing and in one cell of its face, in Ni₂, Sc at 0.9 Å, Ni₂ at 1.7 Å, Sc at 2.6 Å", "the potential has no spin, and was given Y in place of Ho"], "other_endings": ["in the same DFT with ScNi₂ ending in Ni, Sc at 0.9 Å, Ni₂ at 1.7 Å, Sc at 2.6 Å (the cut goes through a plane of Ni₂, and leaves it partly filled, with Ni), which ranks 0.26 J/m² behind: contact potential +1.47 eV and work of separation 1.99 J/m², with a bare work function of 3.87 eV for ScNi₂ and Ni–S nearest across (its joined cell's furthest atom, of Ni, moved 2.58 Å; less sure, for a rearranged joined cell and a rearranged bare slab)", "in the same DFT with ScNi₂ ending in Sc, Ni₂ at 0.9 Å, Sc at 1.7 Å, Ni₂ at 2.6 Å, which ranks 0.31 J/m² behind: contact potential +1.15 eV and work of separation 1.74 J/m², with a bare work function of 3.56 eV for ScNi₂ and Sc–S nearest across (its joined cell's furthest atom, of Sc, moved 2.33 Å; less sure, for a rearranged joined cell and a rearranged bare slab)"], "bonding": "shortest distance across 2.27 Å (Ni–S, the film's atom first); contacts within 1.17 times their covalent radii and 0.7 Å of both atoms' shortest: Ni–S 6.7 per nm² at 2.27–2.38 Å, Ni–Ho 10.9 per nm² at 2.45–3.05 Å, Sc–S 0.8 per nm² at 2.71 Å, Sc–Ho 3.4 per nm² at 3.22–3.32 Å", "structure": {"cell_A": [[7.718, 7.718, 0.0], [-7.718, 7.718, 0.0], [0.0, 0.0, 38.4]], "symbols": "Ho S Ho S Ho S Ho S Ho S Ho S Ho S Ho S Ho S Ho S Ho S Ho S Ho S Ho S Ho S Ho S Ho S Ho S Ho S Ho S Ho S Ho S Ho S Ho S Ho S Ho S Ho S Ho S Ho S Ho S Ho S Ho S Ho S Ho S Ho S Ho S Ho S Ho S Ho S Ho S Sc Ni Ni Sc Ni Ni Sc Ni Ni Sc Ni Ni Sc Ni Ni Sc Ni Ni Sc Ni Ni Sc Ni Ni Sc Ni Ni Sc Ni Ni Sc Ni Ni Sc Ni Ni Sc Ni Ni Sc Ni Ni Sc Ni Ni Sc Ni Ni Sc Ni Ni Sc Ni Ni Sc Ni Ni Sc Ni Ni Sc Ni Ni Sc Ni Ni Sc Ni Ni Sc Ni Ni Sc Ni Ni Sc Ni Ni Sc Ni Ni Sc Ni Ni Sc Ni Ni Sc Ni Ni Sc Ni Ni Sc Ni Ni Sc Ni Ni Sc Ni Ni Sc Ni Ni", "substrate_atoms": 80, "positions_from_the_learned_potential_A": [[-3.86, 3.86, 7.45], [-1.93, 5.79, 7.14], [-1.93, 5.79, 10.02], [-3.86, 3.86, 10.09], [-3.86, 3.86, 12.81], [-1.93, 5.79, 12.81], [-1.92, 5.79, 15.52], [-3.84, 3.84, 15.58], [-3.8, 3.83, 18.38], [-1.92, 5.79, 18.25], [-3.86, 7.72, 7.45], [-1.93, 9.65, 7.14], [-1.93, 9.65, 10.02], [-3.86, 7.72, 10.09], [-3.86, 7.72, 12.81], [-1.93, 9.65, 12.81], [-1.94, 9.69, 15.59], [-3.85, 7.74, 15.51], [-3.81, 7.77, 18.19], [-1.96, 9.75, 18.42], [-0.0, 0.0, 7.45], [1.93, 1.93, 7.14], [-5.79, 9.65, 10.02], [-0.0, 0.0, 10.09], [0.0, 0.0, 12.81], [1.93, 1.93, 12.81], [-5.79, 9.65, 15.6], [0.02, 15.41, 15.65], [-7.55, 7.63, 18.5], [-5.79, 9.64, 18.4], [-0.0, 3.86, 7.45], [1.93, 5.79, 7.14], [1.93, 5.79, 10.02], [-0.0, 3.86, 10.09], [0.0, 3.86, 12.81], [1.93, 5.79, 12.81], [1.91, 5.79, 15.56], [-0.01, 3.84, 15.51], [-0.04, 3.8, 18.19], [1.81, 5.8, 18.33], [-0.0, 7.72, 7.45], [1.93, 9.65, 7.14], [1.93, 9.65, 10.02], [-0.0, 7.72, 10.09], [0.0, 7.72, 12.81], [1.93, 9.65, 12.81], [1.93, 9.65, 15.53], [-0.01, 7.74, 15.57], [-0.05, 7.75, 18.38], [1.94, 9.65, 18.26], [-0.0, 11.58, 7.45], [-5.79, 5.79, 7.14], [1.93, 13.51, 10.02], [-0.0, 11.58, 10.09], [0.0, 11.58, 12.81], [1.93, 13.51, 12.81], [-5.76, 5.78, 15.56], [0.01, 11.59, 15.61], [0.03, 11.57, 18.44], [-5.66, 5.77, 18.32], [3.86, 3.86, 7.45], [5.79, 5.79, 7.14], [-1.93, 13.51, 10.02], [3.86, 3.86, 10.09], [3.86, 3.86, 12.81], [5.79, 5.79, 12.81], [-1.93, 13.51, 15.64], [3.84, 3.88, 15.64], [3.71, 3.93, 18.47], [-1.93, 13.5, 18.44], [3.86, 7.72, 7.45], [-1.93, 1.93, 7.14], [5.79, 9.65, 10.02], [3.86, 7.72, 10.09], [3.86, 7.72, 12.81], [5.79, 9.65, 12.81], [5.8, 9.61, 15.6], [3.85, 7.71, 15.61], [3.83, 7.72, 18.42], [5.83, 9.54, 18.45], [-1.16, 8.13, 31.26], [3.03, 9.3, 30.47], [0.82, 10.05, 30.47], [1.15, 7.36, 29.57], [-1.55, 6.98, 28.87], [-0.78, 9.28, 28.87], [1.92, 9.67, 27.95], [-0.01, 7.75, 27.14], [2.31, 6.97, 27.14], [-0.4, 10.44, 26.29], [1.52, 8.52, 25.47], [0.79, 6.2, 25.48], [-1.17, 8.13, 24.59], [3.06, 9.24, 23.76], [0.78, 10.1, 23.76], [1.26, 7.36, 22.98], [-1.65, 7.01, 22.18], [-0.79, 9.32, 22.19], [1.95, 9.66, 20.99], [0.1, 7.7, 20.86], [2.24, 6.76, 20.38], [3.47, 6.58, 31.26], [7.66, 7.76, 30.47], [5.45, 8.5, 30.47], [5.78, 5.81, 29.57], [3.08, 5.43, 28.87], [3.85, 7.74, 28.87], [6.55, 8.13, 27.95], [4.62, 6.2, 27.14], [-0.77, 13.14, 27.14], [4.24, 8.9, 26.29], [6.17, 6.97, 25.47], [-2.33, 12.38, 25.47], [3.51, 6.56, 24.6], [-0.02, 0.05, 23.78], [5.38, 8.44, 23.76], [5.79, 5.82, 22.88], [3.13, 5.37, 22.11], [3.81, 7.71, 21.98], [6.32, 8.27, 21.2], [4.61, 6.0, 20.41], [-0.77, 13.32, 20.41], [-2.71, 3.5, 31.26], [1.48, 4.67, 30.47], [-0.73, 5.42, 30.47], [-0.39, 2.73, 29.57], [4.62, 10.06, 28.87], [-2.33, 4.65, 28.87], [0.38, 5.04, 27.95], [-1.56, 3.11, 27.14], [0.77, 2.34, 27.14], [-1.94, 5.81, 26.29], [-0.0, 3.89, 25.46], [-0.8, 1.57, 25.45], [-2.7, 3.49, 24.59], [1.54, 4.67, 23.77], [-0.74, 5.48, 23.8], [-0.35, 2.73, 22.89], [4.63, 10.03, 22.19], [-2.22, 4.61, 22.19], [0.33, 5.05, 21.22], [-1.62, 3.1, 20.43], [0.77, 2.34, 20.43], [1.92, 1.95, 31.26], [-1.6, 10.85, 30.47], [-3.82, 11.59, 30.47], [-3.48, 8.9, 29.57], [-6.18, 8.52, 28.87], [2.3, 3.11, 28.87], [-2.71, 11.22, 27.95], [-4.64, 9.29, 27.14], [-2.32, 8.51, 27.14], [2.69, 4.27, 26.29], [-3.07, 10.05, 25.46], [-3.88, 7.74, 25.46], [1.92, 1.95, 24.58], [-1.53, 10.91, 23.76], [-3.85, 11.58, 23.78], [-3.52, 8.89, 22.9], [-6.2, 8.51, 22.11], [2.32, 3.11, 22.11], [-2.53, 11.09, 21.25], [-4.63, 9.27, 20.43], [-2.24, 8.54, 20.42], [0.38, 12.76, 31.26], [-3.15, 6.22, 30.47], [-5.36, 6.96, 30.47], [2.7, 11.99, 29.57], [-0.01, 11.61, 28.87], [0.76, 13.91, 28.87], [-4.25, 6.59, 27.95], [1.53, 12.38, 27.14], [-3.86, 3.88, 27.14], [-6.57, 7.36, 26.29], [-4.66, 5.43, 25.48], [2.32, 10.82, 25.46], [0.34, 12.78, 24.59], [-3.13, 6.15, 23.81], [-5.42, 6.95, 23.76], [2.58, 11.98, 22.98], [0.03, 11.63, 21.98], [0.71, 13.97, 22.1], [-4.2, 6.58, 21.23], [1.6, 12.58, 20.38], [3.75, 11.66, 20.86]], "relaxed_positions_A": [[-3.86, 3.86, 7.45], [-1.93, 5.79, 7.14], [-1.93, 5.79, 10.02], [-3.86, 3.86, 10.09], [-3.86, 3.86, 12.81], [-1.93, 5.79, 12.81], [-1.93, 5.79, 15.51], [-3.85, 3.84, 15.54], [-3.8, 3.84, 18.34], [-1.93, 5.79, 18.21], [-3.86, 7.72, 7.45], [-1.93, 9.65, 7.14], [-1.93, 9.65, 10.02], [-3.86, 7.72, 10.09], [-3.86, 7.72, 12.81], [-1.93, 9.65, 12.81], [-1.95, 9.68, 15.59], [-3.85, 7.73, 15.47], [-3.81, 7.79, 18.12], [-1.94, 9.77, 18.38], [-0.0, 0.0, 7.45], [1.93, 1.93, 7.14], [-5.79, 9.65, 10.02], [-0.0, 0.0, 10.09], [0.0, 0.0, 12.81], [1.93, 1.93, 12.81], [-5.79, 9.65, 15.58], [0.01, 15.42, 15.58], [-7.57, 7.63, 18.38], [-5.79, 9.65, 18.33], [-0.0, 3.86, 7.45], [1.93, 5.79, 7.14], [1.93, 5.79, 10.02], [-0.0, 3.86, 10.09], [0.0, 3.86, 12.81], [1.93, 5.79, 12.81], [1.9, 5.79, 15.57], [-0.01, 3.85, 15.46], [-0.05, 3.79, 18.12], [1.78, 5.78, 18.32], [-0.0, 7.72, 7.45], [1.93, 9.65, 7.14], [1.93, 9.65, 10.02], [-0.0, 7.72, 10.09], [0.0, 7.72, 12.81], [1.93, 9.65, 12.81], [1.93, 9.65, 15.54], [-0.01, 7.74, 15.54], [-0.06, 7.75, 18.34], [1.93, 9.66, 18.23], [-0.0, 11.58, 7.45], [-5.79, 5.79, 7.14], [1.93, 13.51, 10.02], [-0.0, 11.58, 10.09], [0.0, 11.58, 12.81], [1.93, 13.51, 12.81], [-5.76, 5.79, 15.57], [0.01, 11.59, 15.55], [0.03, 11.61, 18.31], [-5.64, 5.81, 18.31], [3.86, 3.86, 7.45], [5.79, 5.79, 7.14], [-1.93, 13.51, 10.02], [3.86, 3.86, 10.09], [3.86, 3.86, 12.81], [5.79, 5.79, 12.81], [-1.93, 13.51, 15.65], [3.85, 3.88, 15.58], [3.71, 3.95, 18.38], [-1.93, 13.51, 18.38], [3.86, 7.72, 7.45], [-1.93, 1.93, 7.14], [5.79, 9.65, 10.02], [3.86, 7.72, 10.09], [3.86, 7.72, 12.81], [5.79, 9.65, 12.81], [5.8, 9.62, 15.6], [3.85, 7.71, 15.55], [3.82, 7.7, 18.31], [5.8, 9.54, 18.39], [-1.16, 8.12, 31.22], [3.03, 9.3, 30.43], [0.82, 10.04, 30.42], [1.16, 7.35, 29.52], [-1.55, 6.97, 28.82], [-0.78, 9.27, 28.82], [1.93, 9.67, 27.9], [-0.01, 7.74, 27.1], [2.32, 6.96, 27.1], [-0.39, 10.44, 26.24], [1.53, 8.51, 25.42], [0.78, 6.19, 25.43], [-1.17, 8.13, 24.56], [3.07, 9.24, 23.71], [0.78, 10.08, 23.71], [1.26, 7.36, 22.94], [-1.65, 7.01, 22.11], [-0.8, 9.3, 22.13], [1.93, 9.66, 20.94], [0.1, 7.7, 20.78], [2.26, 6.8, 20.31], [3.47, 6.58, 31.22], [7.66, 7.75, 30.43], [5.45, 8.5, 30.42], [5.79, 5.8, 29.52], [3.08, 5.43, 28.82], [3.85, 7.73, 28.82], [6.56, 8.12, 27.9], [4.62, 6.19, 27.1], [-0.77, 13.14, 27.1], [4.24, 8.89, 26.24], [6.18, 6.96, 25.41], [-2.33, 12.37, 25.41], [3.52, 6.55, 24.58], [-0.02, 0.04, 23.71], [5.37, 8.45, 23.72], [5.79, 5.81, 22.83], [3.15, 5.38, 22.04], [3.82, 7.7, 21.95], [6.37, 8.25, 21.17], [4.62, 6.01, 20.32], [-0.77, 13.32, 20.32], [-2.7, 3.49, 31.22], [1.49, 4.67, 30.43], [-0.73, 5.41, 30.42], [-0.39, 2.72, 29.52], [4.62, 10.06, 28.82], [-2.32, 4.64, 28.82], [0.38, 5.04, 27.9], [-1.55, 3.11, 27.1], [0.77, 2.33, 27.1], [-1.94, 5.81, 26.24], [-0.01, 3.88, 25.4], [-0.79, 1.57, 25.4], [-2.7, 3.48, 24.56], [1.55, 4.66, 23.71], [-0.75, 5.48, 23.73], [-0.35, 2.74, 22.84], [4.64, 10.03, 22.13], [-2.22, 4.6, 22.11], [0.39, 5.05, 21.16], [-1.63, 3.09, 20.35], [0.76, 2.34, 20.35], [1.93, 1.95, 31.22], [-1.6, 10.84, 30.43], [-3.81, 11.58, 30.42], [-3.47, 8.89, 29.52], [-6.18, 8.51, 28.82], [2.31, 3.1, 28.82], [-2.7, 11.21, 27.9], [-4.64, 9.28, 27.1], [-2.31, 8.51, 27.1], [2.7, 4.26, 26.24], [-3.08, 10.05, 25.4], [-3.87, 7.74, 25.4], [1.92, 1.95, 24.55], [-1.52, 10.89, 23.72], [-3.85, 11.57, 23.71], [-3.52, 8.87, 22.84], [-6.19, 8.5, 22.04], [2.32, 3.11, 22.04], [-2.53, 11.08, 21.18], [-4.63, 9.27, 20.35], [-2.24, 8.53, 20.35], [0.38, 12.75, 31.22], [-3.14, 6.21, 30.43], [-5.36, 6.95, 30.42], [2.7, 11.98, 29.52], [-0.01, 11.6, 28.82], [0.76, 13.9, 28.82], [-4.25, 6.58, 27.9], [1.53, 12.37, 27.1], [-3.86, 3.88, 27.1], [-6.57, 7.35, 26.24], [-4.65, 5.42, 25.43], [2.32, 10.82, 25.42], [0.33, 12.78, 24.58], [-3.12, 6.13, 23.73], [-5.42, 6.95, 23.71], [2.59, 11.96, 22.93], [0.03, 11.63, 21.95], [0.7, 13.95, 22.03], [-4.26, 6.56, 21.17], [1.59, 12.52, 20.31], [3.75, 11.63, 20.78]], "largest_force_eV_per_A": 0.031}, "notes_on_the_results": {"known_limit": "Where our DFT code holds a lanthanide's 4f shell in the core, it uses pslibrary's PAW files with an added f projector. That projector was set by agreement with VASP, so a repeat in VASP isn't wholly independent. "}, "run_times": ["structure search with the learned potential PET-MAD and D3 (185 atoms): 525 s on 16 vCPUs (AMD EPYC).", "r²SCAN+rVV10 relaxation of a slab in our DFT code, 7 runs (80 to 185 atoms): 81 to 868 s each on 16 vCPUs (AMD EPYC, Intel Xeon).", "r²SCAN+rVV10 single point of a slab in our DFT code, 3 runs (185 atoms): 636 to 689 s each on 60 vCPUs (AMD EPYC, Intel Xeon).", "r²SCAN+rVV10 single point of a slab in our DFT code, 4 runs (80 to 105 atoms): 101 to 317 s each on 16 vCPUs (AMD EPYC)."]}